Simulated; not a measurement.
{"formula": "Cr2AsO6", "space_group": "P4_2/mnm", "property": "band gap", "method": {"name": "HSE06, without phonons or spin–orbit coupling", "program": "The DFT code, with its own PAW data", "known_error": "In our tests on 44 magnetic insulators of 3d metals, HSE06 missed the measured gap, mostly an edge of absorption, by 0.7 eV on average, and was usually too wide."}, "notes": ["HSE06 can hold up moments and open a false gap in a compound that is really a metal, as many with one d electron or a mixed valence are.", "The remaining notes are on the crystal's structure and ground state.", "r²SCAN+U can choose the wrong magnetic order, or give one to a crystal that really has none."], "caution": "The crystal's structure or ground state is in some doubt; see the notes after the results.", "structure": {"cell": {"a": 4.417, "c": 8.733}, "sites": [["Cr", "4e", 0, 0, 0.334], ["As", "2a", 0, 0, 0], ["O", "4f", 0.295, 0.295, 0], ["O", "8j", 0.3091, 0.3091, 0.3404]], "relaxed_in": "r²SCAN+U (U = 1 eV on Cr)", "starting_structure": "a calculated one from the Alexandria database"}, "values": {"band_gap_eV": 1.03, "gap_type": null, "least_direct_gap_eV": null, "sizes_of_the_largest_moments_within_atomic_spheres_μB": {"Cr": 2.49}}, "ground_state": {"method": "r²SCAN+U", "program": "dft", "energy_above_hull_meV_per_atom": 8, "band_gap_eV": 0.0, "magnetic_order": "ferromagnetic"}, "notes_on_the_results": {"notes": ["By itself the majority spin has a gap of 1.03 eV, and the minority spin one of 3.42.", "The band edges were sought over the whole zone, but the least direct gap wasn't.", "HSE06's state is the lowest that the DFT code found in a search among other orbitals, spin states and valences, in the ground state's cell and magnetic order.", "It lies 9.8 meV per atom below the state that HSE06 reaches without a search, which over the whole zone has no gap, or one under 0.05 eV.", "Atoms of Cr whose moments are alike in size in r²SCAN+U, at about 2.15 μB, have from 2.01 to 2.49 μB in it.", "Its electrons have less symmetry than the structure, which wasn't relaxed in that state.", "A distortion would probably widen the gap.", "The search can miss a lower state, and doesn't try orders of the charges or orbitals that need a larger cell.", "The gap is from a k-mesh of 108 points, and changes by under 1% on one of 256.", "The structure was relaxed as a metal's, since r²SCAN+U leaves it no gap.", "The remaining notes are on the crystal's structure and ground state.", "The crystal lies 8 meV per atom above another structure of this formula, one from our own calculations in space group P2_1.", "The crystal comes out as a metal with its U, which suits insulators: a U favours moments, and an order of charges or orbitals that would open a gap can be missed."]}, "run_times": {"this_property": ["HSE06 single point (18 atoms, 108 k-points, spin-polarised): 2.8 min on 16 vCPUs (Intel Xeon).", "HSE06 search for a lower state of the electrons (18 atoms, 108 k-points, spin-polarised): 10 min on 16 vCPUs (Intel Xeon).", "HSE06 single point with a search for the band edges (18 atoms, 108 k-points, spin-polarised): 78 s on 16 vCPUs (Intel Xeon).", "HSE06 single point with a search for the band edges, on a denser k-mesh (18 atoms, 256 k-points, spin-polarised): 3.7 min on 16 vCPUs (Intel Xeon).", "HSE06 single point, repeated for the band edges of the state without a search (18 atoms, 108 k-points, spin-polarised): 1.7 min on 16 vCPUs (Intel Xeon).", "HSE06 single point for the band edges of the state without a search (18 atoms, 108 k-points, spin-polarised): 82 s on 16 vCPUs (Intel Xeon).", "Together these used 5.6 vCPU-hours."]}}